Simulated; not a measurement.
{"formula": "Sr2YTaO6", "space_group": "P2_1/c", "property": "point defect", "of": {"defect": "Sr vacancy"}, "method": {"name": "HSE06 supercell at one k-point, with the atoms held where r²SCAN left them after a search in PBEsol, and corrected for its size", "program": "VASP 6.6.1, with our DFT code for the band gap and the permittivities, and pydefect 0.10.1 for the correction", "known_error": "This sort of defect wasn't checked systematically, but donors' levels deeper than 0.1 eV were 0.3 eV from measured ones on average, and anion vacancies' 0.5 eV; it binds localised holes less deeply than our study in r²SCAN, by up to 2 eV in the widest gaps."}, "notes": ["Charges from +4 to −2 were calculated, in a supercell of 80 atoms whose images lie 11.6 Å apart. There, at one mean-value k-point, away from Γ, VASP relaxed 56 defect structures with PBEsol, and then, with r²SCAN, the best at each charge that the defect held. A relaxation stops, often at its first step in the second functional, once it is predicted to gain under 4 meV more in the first or 8 meV in the second, and that gain is counted. One that runs out of steps may have up to 50 meV left. The size correction (after Kumagai and Oba) uses a static permittivity of 24 to 29 by axis.", "At a charge of 0 or above, the vacancy's holes can bond the anions around it in many ways. So further starting structures brought those anions together, or moved one towards the empty site. The most promising new structures, if any, were also relaxed in r²SCAN, and count where it finds them clearly lower. A still lower one isn't ruled out.", "Only the nearest neighbours are listed, so longer bonds may be left out.", "In such a compound of Ta, HSE06's gap may be too wide as well as too narrow, and the levels' depths err with it.", "The remaining notes are on the crystal's structure and ground state.", "In a wide-gap oxide of Ti, V, Nb, Ta, Mo or W, the gap in r²SCAN is typically 0 to 15% below the measured edge of absorption, by our tests."], "caution": "Some of these results are doubtful; see the notes after them.", "structure": {"cell": {"a": 5.808, "b": 5.883, "c": 10.069, "beta": 125.03}, "sites": [["Sr", "4e", 0.258, 0.0362, 0.7497], ["Y", "2a", 0, 0, 0], ["Ta", "2d", 0.5, 0, 0.5], ["O", "4e", 0.1848, 0.0237, 0.2655], ["O", "4e", 0.2678, 0.6973, 0.041], ["O", "4e", 0.3502, 0.226, 0.0447]], "relaxed_in": "r²SCAN", "starting_structure": "a measured one from the Crystallography Open Database"}, "values": {"host_band_gap_eV": 5.47, "stable_charges": null, "transition_levels": [{"charges": "+4/+1", "above_valence_band_eV": null, "below_conduction_band_eV": null}, {"charges": "+1/-2", "above_valence_band_eV": null, "below_conduction_band_eV": null}]}, "ground_state": {"method": "r²SCAN", "program": "our DFT code", "energy_above_hull_meV_per_atom": 0, "magnetic_order": "none"}, "notes_on_the_results": {"notes": ["VASP then ran HSE06 on six of the defect's structures and on the perfect cell, with the atoms held. Those are the states that were stable in r²SCAN or might become so, and the hybrid hasn't tested any other charge. The valence-band top is the perfect cell's highest level, moved by r²SCAN's step from its k-point to the true top, and the gap of 5.5 eV is HSE06's by our DFT code. These values leave out spin–orbit coupling, which narrows the ground state's gap by 0.05 eV.", "The study in r²SCAN has these doubts. The closed shell at a charge of 0 came out unstable beside a stable open one, from whose structure it wasn't started. So a lower form or spin of it may have been missed, and its energy and levels aren't settled. With the Fermi level at the valence-band top, Y on Sr's site and a distant vacancy of Y together cost 2.7 eV less, so there this vacancy may turn into such a pair. By this method a hole also traps itself in the perfect crystal, by 0.72 eV, so no more than the rest of its depth binds it to the defect. The hybrid ran only on its structures, so a level beside a charge of 0 isn't settled here either.", "As the Fermi level rises through the gap, the defect's charge seems to go from +4 to +1, then −2. (+4/+1) isn't settled: at a charge of +3, its electron might trap itself in so polar a crystal, and no distortion that would trap it was calculated. Whatever that state's energy, the charges +4 and +2 cross 0.23 eV above the valence-band top and 5.24 eV below the conduction-band bottom. The charge of +1 may not be stable at all, since the state at a charge of +3 may lie lower. (+1/−2) isn't settled, and came out 1.23 eV above the valence-band top and 4.24 eV below the conduction-band bottom. It takes more than one electron at once (negative U), and there the charge 0 lies 0.35 eV higher and −1 lies 0.16 eV higher.", "Counting from the valence-band top, the study from r²SCAN's energies, in the same gap, has (+4/+1) unsettled at 0.11 eV; (+1/−1) unsettled at 1.05 eV; (−1/−2) at 1.36 eV. That study's energy at a charge of −1 isn't plain r²SCAN's, whose self-interaction tends to spread a carrier. The trapped hole's energy is taken from its orbital, as calculated in the same structure without that carrier. Not all of that study's levels are settled.", "At a charge of −2, its 8 nearest O (at first 2.51 to 2.92 Å away) move about 0.2 Å outwards. At a charge of +1, with one unpaired electron and 94% of the atoms' spin on two O, one O atom nearby moves 1.1 Å, and then has 1 O at 1.35 Å, while one other O atom moves 1.0 Å. At a charge of +4, one O atom nearby moves 2.4 Å, into the empty site, and then has 2 O at 1.41 to 1.46 Å, while one other O atom moves 1.3 Å, and 4 atoms have between them formed 3 O–O bonds of 1.41 to 1.50 Å.", "At a charge of +2, HSE06 leaves a force of 1.4 eV/Å, net of any in the perfect cell, on an atom of a localised state that misses being stable by 0.09 eV, so that state might gain up to some tenths of an eV by relaxing. With self-interaction taken out, the study in r²SCAN traps a hole 1.36 eV from the valence-band top, at a charge of −1. Methods can differ by half an eV or more on such a carrier, even on one structure.", "These further numbers aren't settled. By HSE06's own states, at +4, +2, +1, 0, −1 and −2, (+4/+1) lies 0.19 eV above the valence-band top."]}, "run_times": {"this_property": ["Our DFT code, r²SCAN single point (20 atoms, 36 k-points): 21 s on 4 vCPUs (Intel Xeon).", "Our DFT code, HSE06 single point with band energies (20 atoms, 24 k-points, bands at 4 k-points): 85 s on 16 vCPUs (AMD EPYC).", "Our DFT code, r²SCAN single point with band energies (20 atoms, 64 k-points, bands at 4 k-points): 37 s on 4 vCPUs (Intel Xeon).", "Our DFT code, r²SCAN DFPT Γ-point phonons, permittivity and Born charges with their ground state (20 atoms, 36 k-points, further k-points of its own for the field's response): 33 s on 16 vCPUs (AMD EPYC).", "pydefect, finite-size charge corrections, 53 runs: 1 to 3 s each on 4 vCPUs (AMD EPYC), summing to 1.8 min.", "Its runs, timed or not, include those on the perfect crystal, and the semilocal search for the defect's structures."]}}